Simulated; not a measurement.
{"material": "amorphous Ge₅₀Si₅₀ oxide", "nominal_atomic_percent": {"Ge": 16.67, "O": 66.67, "Si": 16.67}, "how_its_cells_were_made": "The learned potential PET-MAD-S 1.6 cooled 6 melts of about 102 atoms (starting temperature 3800 to 4300 K) at 84 to 94 K/ps, with its pressure corrected to DFT's, to 45% of their starting temperature, and then to 300 K in a few ps. VASP, in r²SCAN+rVV10 without spin, then relaxed each glass's atoms and volume at 0 K. Springs kept the hot anions from pairing. So fast a quench leaves more disorder than a real glass has, and the composition may really crystallise or unmix.", "cell": "Number 4 of 6. One cell's values scatter about the glass's.", "atoms_in_the_cell": {"Ge": 17, "O": 68, "Si": 17}, "structure": {"method": "A learned potential's quench, last relaxed in r²SCAN+rVV10 by our DFT code.", "cubic_cell_side_angstrom": 11.69, "positions_angstrom": {"Ge": [[4.41, 4.0, 5.61], [7.12, 7.09, 7.26], [7.36, 11.35, 2.44], [0.21, 7.51, 9.55], [9.52, 10.92, 4.35], [5.68, 1.08, 0.28], [10.63, 8.42, 5.65], [11.29, 10.27, 8.28], [4.58, 7.88, 3.51], [0.32, 3.04, 0.88], [9.84, 10.79, 11.12], [5.27, 0.07, 4.73], [4.03, 10.28, 1.15], [6.69, 9.34, 5.24], [3.46, 5.6, 0.91], [0.61, 6.01, 1.94], [0.85, 11.36, 5.71]], "O": [[2.81, 11.44, 1.65], [10.35, 11.09, 9.48], [2.96, 7.87, 6.82], [0.45, 11.51, 7.41], [1.25, 1.28, 5.2], [8.59, 2.98, 0.9], [7.61, 10.59, 4.44], [9.91, 6.85, 6.03], [6.28, 8.46, 11.27], [2.62, 2.01, 3.04], [9.31, 0.83, 5.3], [3.6, 9.05, 0.01], [10.65, 7.34, 10.73], [6.09, 7.95, 4.41], [11.3, 2.84, 2.48], [8.21, 10.19, 11.01], [9.58, 4.69, 7.5], [5.33, 3.77, 4.16], [7.54, 8.64, 6.58], [9.59, 9.09, 4.44], [4.11, 4.27, 1.81], [7.18, 0.88, 1.13], [10.23, 3.36, 4.82], [7.35, 3.77, 8.72], [4.23, 7.31, 9.97], [5.7, 0.1, 3.05], [6.03, 2.07, 10.55], [7.17, 9.75, 1.74], [2.84, 3.31, 5.35], [1.63, 6.78, 10.16], [8.72, 7.96, 0.66], [10.85, 2.87, 11.29], [0.75, 4.73, 0.73], [3.28, 5.7, 8.3], [10.34, 9.37, 7.13], [4.58, 9.31, 2.51], [4.76, 6.78, 0.75], [7.97, 2.93, 6.29], [6.86, 1.37, 8.16], [7.18, 5.44, 6.58], [9.36, 4.66, 2.72], [4.29, 1.85, 0.96], [8.08, 2.57, 3.56], [11.18, 7.3, 1.63], [8.53, 6.92, 8.33], [0.12, 5.26, 3.47], [10.77, 9.62, 0.35], [9.89, 0.6, 0.28], [5.43, 7.25, 7.64], [3.01, 8.01, 4.25], [3.8, 0.87, 5.1], [6.47, 1.04, 5.53], [3.26, 5.02, 10.95], [2.27, 6.55, 1.81], [0.65, 9.13, 9.09], [9.1, 11.54, 2.74], [6.76, 4.44, 2.15], [4.22, 5.69, 5.9], [11.29, 6.57, 8.23], [0.64, 8.04, 5.43], [1.65, 1.96, 0.64], [5.15, 11.11, 0.07], [5.32, 3.12, 6.83], [5.21, 10.24, 5.58], [8.63, 1.99, 10.13], [4.85, 6.19, 3.21], [11.3, 10.85, 4.63], [2.15, 10.18, 5.63]], "Si": [[10.33, 8.04, 0.46], [6.51, 2.04, 6.74], [3.98, 6.66, 7.17], [7.2, 2.29, 9.47], [2.19, 8.55, 5.54], [9.86, 6.31, 7.55], [5.31, 4.7, 2.83], [2.86, 1.39, 1.57], [8.16, 3.65, 2.31], [4.76, 7.96, 11.34], [10.71, 4.06, 3.41], [9.44, 2.1, 11.53], [2.63, 1.87, 4.64], [8.97, 2.33, 4.9], [8.04, 4.29, 7.35], [7.58, 9.08, 0.34], [3.08, 6.18, 9.82]]}}, "density": {"method": "The volume that VASP's r²SCAN+rVV10 gave after the learned potential's quench.", "known_error": "It was 4% from the measured density (root mean square) in 45 oxide glasses and dense films.", "g_per_cm3": 2.91}, "thermal_conductivity": {"method": "Calculated by the harmonic theory of Allen and Feldman, in r²SCAN+rVV10 without spin, by our plane-wave PAW DFT code. That relaxed the cell's atoms again at its volume, to 0.003 eV/Å, and found its force constants by perturbation theory, at 500 eV and Γ. They were interpolated to 4×4×4 wavevectors, with the long-ranged forces of the Born charges. A mode's diffusivity sums its couplings to the others by the heat flux, and we gave that sum's delta function a Gaussian's standard deviation of 1.3 meV, which is four spacings of the lower half of the modes. The modes have Bose–Einstein statistics, and the structure is frozen at every temperature. Anharmonicity, the long free paths of sound waves, any electrons' heat and a film's interfaces are left out.", "known_error": "It usually reads low, and it failed its check on films. For about 55 bulk oxide glasses at room temperature, it gave a median 0.8 of the measured value, and 0.65 to 1.1 for eight in ten. About a quarter of those were measured as diffusivities, which we multiplied by our own heat capacities. For 19 oxide and nitride films the median was 0.8 too, but that range was 0.5 to 1.6, and it predicted the changes between one laboratory's films no better than assuming none. In–Zn and In–Ga–Zn oxides read 0.45 to 0.75, and no oxide of Hf or Zr could be checked. Other temperatures are nearly unchecked, and the cold values can be much lower still, as Si₃N₄'s was at 100 K.", "at_300_k_w_per_m_k": 0.634, "along_x_y_and_z_at_300_k_w_per_m_k": [0.749, 0.584, 0.569], "by_temperature_w_per_m_k": {"100 K": 0.379, "150 K": 0.487, "200 K": 0.553, "250 K": 0.6, "300 K": 0.634, "400 K": 0.682, "500 K": 0.713, "600 K": 0.734}}, "dielectric_response": {"method": "Perturbation theory in r²SCAN+rVV10 by our DFT code, on a shifted 2×2×2 mesh, with the ions' part from the harmonic modes at Γ. One soft mode can dominate that part in a cell.", "known_error": "These weren't themselves checked against measurements. In 356 oxide cells both constants were a median 2% above those of a method in VASP, whose static constant erred by about 25% against measured oxides. That one was 1.6 to 1.8 times too high for five of nine films with much La or Zr, and only 0.4 to 0.6 of the four highest measured constants, those of Nb₂O₅, SrTa₂O₆, LaLuO₃ and a bismuth borate.", "electronic_dielectric_constant": 2.34, "static_dielectric_constant": 4.69, "mean_born_charges_e": {"Ge": 3.2, "O": -1.61, "Si": 3.23}}, "run_times": ["r²SCAN+rVV10 relaxation, perturbation theory with a field and Allen–Feldman sums in our DFT code (102 atoms): 702 s on 16 vCPUs (AMD EPYC)."]}